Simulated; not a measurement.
{"formula": "Ta10TeSe3", "space_group": "P4mm", "property": "electric field gradients and quadrupole couplings", "method": {"name": "r²SCAN+rVV10", "program": "dft", "known_error": "In our tests on 74 crystals, 83 quadrupole couplings of various elements lay typically 10% from the measured ones, and within 25% four times in five, though small ones can be far off."}, "notes": ["Spin–orbit coupling is left out, which can move the gradients at and beside Ta and Te. In our tests it moved some heavy elements' by next to nothing, and Bi's in Bi₂Se₃ by over half."], "caution": "Some of these results are doubtful; see the notes after them.", "values": {"sites": null}, "structure": {"cell": {"a": 3.372, "c": 23.796}, "sites": [["Ta", "1a", 0, 0, 0], ["Ta", "1a", 0, 0, 0.134], ["Ta", "1a", 0, 0, 0.4212], ["Ta", "1a", 0, 0, 0.556], ["Ta", "1a", 0, 0, 0.6906], ["Ta", "1b", 0.5, 0.5, 0.0676], ["Ta", "1b", 0.5, 0.5, 0.2021], ["Ta", "1b", 0.5, 0.5, 0.4892], ["Ta", "1b", 0.5, 0.5, 0.6227], ["Ta", "1b", 0.5, 0.5, 0.9352], ["Te", "1a", 0, 0, 0.8694], ["Se", "1a", 0, 0, 0.2533], ["Se", "1b", 0.5, 0.5, 0.3699], ["Se", "1b", 0.5, 0.5, 0.7422]], "relaxed_in": "r²SCAN+rVV10", "starting_structure": "a calculated one, made by putting other elements into a structure from the Materials Project or the Crystallography Open Database and relaxing it with the learned potential PET-OMat"}, "ground_state": {"method": "r²SCAN+rVV10", "program": "dft", "energy_above_hull_meV_per_atom": 10, "magnetic_order": "none"}, "notes_on_the_results": {"notes": ["The gradients are for atoms at rest. Vzz is the tensor's principal value of largest size, in 10²¹ V/m², and η its asymmetry. C_Q is the size of eQVzz/h, for ¹⁸¹Ta, which has spin 7/2 and Q = +3170 mb (Stone, IAEA, INDC(NDS)-0833, 2021). A site's number counts its element's sites in the structure's order. None is given as a value, since a gradient at Ta didn't settle.", "At Ta1, Vzz = +18.1 along c (towards a neighbouring Te) and η = 0, so ¹⁸¹Ta has C_Q = 1390 MHz and its highest NQR line at 298 MHz.", "At Ta2, Vzz = +11.8 along c (towards a neighbouring Se) and η = 0, so ¹⁸¹Ta has C_Q = 902 MHz and its highest NQR line at 193 MHz.", "The gradient at Ta3 didn't settle, since its Vzz of about +0.12 changes by 0.15 on a coarser mesh of k-points.", "At Ta4, Vzz = +5.82 along c (towards a neighbouring Ta) and η = 0, so ¹⁸¹Ta has C_Q = 446 MHz and its highest NQR line at 95.7 MHz.", "The gradient at Ta5 didn't settle, since its Vzz of about +0.39 changes by 0.16 on a coarser mesh of k-points.", "At Ta6, Vzz = +1.65 along c (towards a neighbouring Ta) and η = 0, so ¹⁸¹Ta has C_Q = 127 MHz and its highest NQR line at 27.1 MHz. A coarser mesh of k-points changes it by 5%.", "At Ta7, Vzz = +0.096 along c and η = 0, so ¹⁸¹Ta has C_Q = 7.38 MHz and its highest NQR line at 1.58 MHz. A coarser mesh of k-points changes it by 41%.", "At Ta8, Vzz = +12.2 along c (along its bonds to Se and Ta) and η = 0, so ¹⁸¹Ta has C_Q = 936 MHz and its highest NQR line at 201 MHz.", "At Ta9, Vzz = +13.2 along c (along its bonds to Se and Ta) and η = 0, so ¹⁸¹Ta has C_Q = 1010 MHz and its highest NQR line at 216 MHz.", "At Ta10, Vzz = −0.56 along c (towards a neighbouring Ta) and η = 0, so ¹⁸¹Ta has C_Q = 42.9 MHz and its highest NQR line at 9.20 MHz. A coarser mesh of k-points changes it by 23%.", "By Löwdin's projections, Ta1's d orbitals hold 4.12 electrons, and dxy + dx²−y² − (dxz + dyz)/2 − dz² is −0.01, with z along the axis of Vzz; Ta8's d orbitals hold 4.10 electrons, and dxy + dx²−y² − (dxz + dyz)/2 − dz² is −0.02, with z along the axis of Vzz; Ta9's d orbitals hold 4.10 electrons, and dxy + dx²−y² − (dxz + dyz)/2 − dz² is −0.02, with z along the axis of Vzz. These counts move charge from anions to cations, so they compare only between sites with like neighbours, and to about 0.03 electron. A positive imbalance makes Vzz more positive, but uneven p orbitals, which aren't counted, often outweigh it.", "Vzz at other sites: Te +3.65, Se1 +6.14, Se2 +5.95, Se3 +5.81.", "At another element's site that isn't called unsure, a coarser mesh of k-points may change the gradient by up to a quarter, or by 0.04 × 10²¹ V/m² where it is small."]}, "run_times": {"this_property": ["r²SCAN+rVV10 single point with electric field gradients, 2 runs (14 atoms): 25 s (484 k-points) and 28 s (676 k-points) on 16 vCPUs (AMD EPYC).", "r²SCAN+rVV10 single point (14 atoms, 484 k-points): 25 s on 16 vCPUs (AMD EPYC).", "Together these used 21 vCPU-minutes."]}}